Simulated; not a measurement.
{"formula": "Rb2Eu(CO3)2", "space_group": "R-3m", "property": "Mössbauer parameters", "of": {"nucleus": "151Eu"}, "method": {"name": "r²SCAN", "program": "dft", "known_error": "In our tests its isomer shifts missed 26 measured ones by 1.3 mm/s on average, of a range of 14."}, "notes": ["The parameters are for atoms at rest. Velocities are for the γ ray of 21.54 keV. The coupling is eQVzz, for the ground level's tabulated quadrupole moment Q of +903 mb (Stone, IAEA, INDC(NDS)-0833, 2021).", "The isomer shift is against EuF₃, from the density at the nucleus by a straight line that is fitted to the measured shifts of 26 sites. It spreads the shifts of Eu(II) about half as widely again as they are measured. For Eu(III) it has held only in oxides and a fluoride. Beside Cl and Br, r²SCAN left that ion partly divalent, and its shift 4 mm/s too low. We haven't compared this nucleus's calculated couplings with measured ones.", "Spin–orbit coupling is left out, which can move the gradients at and beside Eu. In our tests it moved some heavy elements' by next to nothing, and Bi's in Bi₂Se₃ by over half.", "The gradients are those of the magnetic state, whose order, uneven filling of the orbitals or slight distortion can give a site a gradient or an asymmetry that the structure's symmetry forbids.", "The line was fitted to shifts from −13.6 to +0.8 mm/s, so one outside that range may be further off.", "The remaining notes are on the crystal's structure and ground state.", "r²SCAN can make the volume of a compound of divalent Eu 5% too small.", "r²SCAN puts europium's filled 4f states too high, so the real gap may be much wider than r²SCAN's.", "r²SCAN can choose the wrong magnetic order, or give one to a crystal that really has none."], "caution": "The crystal's structure or ground state is in some doubt; see the notes after the results.", "structure": {"cell": {"a": 5.604, "c": 19.13}, "sites": [["Rb", "6c", 0, 0, 0.2081], ["Eu", "3a", 0, 0, 0], ["C", "6c", 0, 0, 0.4126], ["O", "18h", 0.133, 0.867, 0.5872]], "relaxed_in": "r²SCAN", "starting_structure": "a calculated one, made by putting other elements into a structure from the Materials Project or the Crystallography Open Database and relaxing it with the learned potential PET-OMat"}, "values": {"sites": {"Eu": {"isomer_shift_mm_per_s": -14.0, "quadrupole_coupling_mm_per_s": 0.61, "Vzz_1e21_V_per_m2": 0.48, "asymmetry": 0, "Vzz_axis": "along c"}}}, "ground_state": {"method": "r²SCAN", "program": "dft", "energy_above_hull_meV_per_atom": 4, "magnetic_order": "ferromagnetic", "kind_of_order_is_decided_in_this_method": false}, "notes_on_the_results": {"notes": ["No hyperfine field is given, since in our tests at Eu and Gd its contact part was 3 to 8 times the whole measured field.", "The remaining notes are on the crystal's structure and ground state.", "The magnetic order is undecided, since the lowest states are too close to rank with confidence.", "The gap depends on the order: in r²SCAN and on the same k-points, another state, with opposed spins and no net moment, has a gap that is 0.07 eV wider."]}, "run_times": {"this_property": ["r²SCAN single point with electric field gradients (11 atoms, 242 k-points, spin-polarised): 61 s on 4 vCPUs (Intel Xeon)."]}}